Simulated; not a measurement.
{"formula": "Tl2SeS4", "space_group": "C2/m", "property": "electric field gradients and quadrupole couplings", "method": {"name": "r²SCAN+rVV10", "program": "dft", "known_error": "In our tests on 74 crystals, 83 quadrupole couplings of various elements lay typically 10% from the measured ones, and within 25% four times in five, though small ones can be far off."}, "notes": ["The gradients are for atoms at rest. Vzz is the tensor's principal value of largest size. A coupling is the size of eQVzz/h, for the isotope's tabulated quadrupole moment Q (Stone, IAEA, INDC(NDS)-0833, 2021).", "Spin–orbit coupling is left out, which can move the gradients at and beside Tl. In our tests it moved some heavy elements' by next to nothing, and Bi's in Bi₂Se₃ by over half.", "We haven't compared a gradient at Tl with measurement, so the known error doesn't cover it.", "The remaining notes are on the crystal's structure and ground state.", "Without spin–orbit coupling, a narrow gap in r²SCAN+rVV10 of a compound of Sb, Te, Hg or Tl can be too wide as well as too narrow.", "With spin–orbit coupling a gap in r²SCAN+rVV10 is usually too narrow, so it needn't be nearer the real one than the gap without."], "caution": "Some of these results are doubtful; see the notes after them.", "structure": {"cell": {"a": 10.285, "b": 8.061, "c": 4.65, "beta": 115.65}, "sites": [["Tl", "4i", 0.3197, 0, 0.6606], ["Se", "2a", 0, 0, 0], ["S", "8j", 0.0815, 0.2246, 0.7282]], "relaxed_in": "r²SCAN+rVV10", "starting_structure": "a calculated one, made by putting other elements into a structure from the Materials Project or the Crystallography Open Database and relaxing it with the learned potential PET-OMat"}, "values": {"sites": {"Tl": {"Vzz_1e21_V_per_m2": -7.63, "asymmetry": 0.12}, "Se": {"Vzz_1e21_V_per_m2": -67.0, "asymmetry": 0.03}, "S": {"Vzz_1e21_V_per_m2": 20.2, "asymmetry": 0.83, "Vzz_axis": "towards a neighbouring S", "isotope": "33S", "quadrupole_coupling_size_MHz": 34.0, "highest_NQR_line_MHz": 18.8}}}, "ground_state": {"method": "r²SCAN+rVV10", "program": "dft", "energy_above_hull_meV_per_atom": 31, "magnetic_order": "none"}, "notes_on_the_results": {"notes": ["By Löwdin's projections, S's p orbital along the axis of Vzz holds 1.07 electrons, and the two across it 1.61 each on average. These counts move charge from anions to cations, so they compare only between sites with like neighbours, and to about 0.03 electron. In our tests such counts followed large changes of a gradient, but not always those of about 10%.", "Where the asymmetry is near 1, Vzz's sign and axis say little."]}, "run_times": {"this_property": ["r²SCAN+rVV10 single point with electric field gradients (7 atoms, 256 k-points): 18 s on 4 vCPUs (Intel Xeon).", "r²SCAN+rVV10 single point (7 atoms, 256 k-points): 37 s on 4 vCPUs (Intel Xeon).", "Together these used 3.7 vCPU-minutes."]}}